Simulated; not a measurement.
{"subject": "A step of wet etching: the Ge–H bond of GeH(GeH₃)₂–H, attacked in water by water, helped by HF, with 3 further water molecules", "context": "The cluster is a free molecule that stands for one site of germanium, with no lattice to hold it. The etchant is met in dilute HF. Clusters and etchants are crossed systematically, so this needn't be a workable etch, and one step's rate isn't a film's etch rate.", "cluster_smiles": "[GeH3][GeH:1]([GeH3])[H:2]", "etchant_smiles": "[OH2:3].F", "numbered_atoms": "1 is the centre, 2 leaves it, and 3 or an atom like it attacks. Protons on N, O, S and halogens are free to move, so the names are of the starting forms.", "total_charge": 0, "method": {"search": "A learned potential (OrbMol-v2), with a correction for the solvent that we fitted to DFT, searched at random for the complexes, intermediates and saddles, with protons passing directly or by way of the other molecules. It kept only paths on which the named etchant breaks the named bond, though a water may bind the centre too, and which leave the cluster's other bonds whole. So an attack by another of the molecules, on another bond or on a capping group may be faster. Most of that search ran on a quicker network that we taught to copy the potential, which then refined the lowest. All structures are closed shells, so no path by way of radicals, or of the solid's own electrons and holes, was searched.", "structures_and_vibrations": "B3LYP-D4 in PySCF, in a C-PCM continuum of water with SMD's radii (but at least 2 Å for metals), then converged the lowest candidates, followed each saddle downhill to both its ends by relaxations in short steps, and gave the vibrations, by differences of its forces. Its basis is def2-SVP on H to F, and def2-TZVP on heavier atoms without the main groups' f functions, with diffuse functions on N, chalcogens and halogens. Every structure, vibration and energy here is from DFT or beyond. ", "energies": "Final energies are single points by PySCF, in the def2-TZVPD basis with density fitting, in SMD's continuum of water at 25 °C, with SMD18's radii for Br and I and at least 2 Å for each metal. Elements past Kr have def2's scalar-relativistic core potentials, and there is no other relativity, no spin–orbit coupling and no counterpoise correction. The second continuum is C-PCM, with 1.2 times the van der Waals radii (1.32 Å for H, and at least 2.4 Å for metals) and no surface tensions. The values in a vacuum are on the same structures. There most ions with two or more negative charges don't bind their last electrons, which only the basis holds in. CCSD(T) is a composite estimate of its basis limit in a vacuum, with ωB97M-V's solvation energy added: Hartree–Fock in quadruple zeta, MP2's correlation extrapolated from triple and quadruple zeta (both by PySCF), and Psi4's DLPNO-CCSD(T) less its local MP2 in triple zeta, with its normal cut-offs, but for a tight one on pairs and looser ones on triples. The bases are jun-cc-pV(n+d)Z for H, B to F and Al to Cl, cc-pwCVnZ for the d block, and aug-cc-pwCVnZ less its highest diffuse shell for the heavier p block, with core potentials from Cu on. The d block's outer cores and the heavier p block's d shells are correlated, and other cores are frozen. On 14 small reactions of ours, the local approximation was 0.014 eV (0.6% of their mean size) from canonical CCSD(T) on average, and at most 0.04 eV (3%), and bound every complex a little too weakly.", "charges_and_bond_orders": "Charges, Wiberg's bond orders (both in intrinsic atomic orbitals) and frontier levels are ωB97M-V's in SMD. Atoms are numbered by their lines in that point's own structure, and angles are in degrees.", "free_energies": "A free energy adds to each method's energy the zero-point and thermal terms of a rigid rotor and harmonic oscillator, with Grimme's free-rotor entropy for soft modes, at 1 mol/L. Each state is the lowest arrangement that was found for it, with no symmetry number or entropy of conformers, so values are for one bond. Changes of conformer and of hydrogen bonds, the moves of protons away from an intermediate's centre or within the reactants' and products' complexes, and a metal's uptake of water are all taken to be fast.", "barriers_and_rates": "The barrier is the largest rise in free energy along the path, from the separate reactants, their complex, or any intermediate that is reached before that rise's top. B3LYP-D4, with estimated thermal terms, judges which minima off the path are so reached. But where such a minimum seemed deep enough to raise the barrier, and its way in lay within about 30 kJ/mol of that top, ωB97M-V at 25 °C settles it for all methods. Every method's barrier is along the path that is lowest by ωB97M-V, which needn't be its own lowest. Rates are Eyring's, with no tunnelling or recrossing. The continuum is that of pure water at 25 °C at every temperature, which is a rough stand-in for a hot or concentrated bath, and its own entropy is counted in the energy. Bringing molecules together costs a gas's entropy here, so a barrier from the separate reactants probably grows too fast with temperature, by roughly 15 kJ/mol in 100 K, and these rates give no reliable activation energy."}, "known_errors": "These calculations missed their check against measurements, in every method. On 31 measured rates of molecules in water, ωB97M-V's barriers are 13 kJ/mol (17%) off on average, which is over a hundredfold in rate. It orders 49 of 53 clearly different pairs of molecules' rates rightly, but its differences are about as far off as the measured ones are large. Against 19 etch rates of Si, Ge and their compounds, each taken as one site's barrier, it's 27 kJ/mol (30%) off, and orders only 16 of 21 clear pairs rightly, so it doesn't predict selectivities. Its 22 activation energies are 30 kJ/mol (51%) too low on average. No molecule tested an oxidation, fluoride's attack on Si, or any bond of Si or Ge but Si–O, and nothing tested HfO₂, ZrO₂, a low-k film or any III–V compound but AlN. For bonds of Ge, ωB97M-V rightly makes SiGe slower than Si in TMAH, but with a barrier 40 kJ/mol (46%) too high. That of Ge in H₂O₂ is 57 (83%) too high, which wrongly makes it slower than Si there, though it really etches far faster. Water's own path also runs in such a bath, so a barrier above water's doesn't mean that this etchant slows the step. In our own tests, three new searches in place of the one, with an earlier and less thorough way of following them up, moved 102 barriers by 4 kJ/mol (6%) on average, 13 of them by over 10, and by at most 26. Converging and vibrating the structures again in a triple-zeta basis on every atom moved 21 smaller cases' barriers by 1.2 kJ/mol (1.4%) on average, and by at most 4. The forces leave out the grid's response. Adding it, on a finer grid, moved 34 structures' free energies by 0.3 kJ/mol on average (0.4% of a typical barrier), and by at most 3.", "separate_reactants": {"about": "The zero of every level is the cluster alone at 1 mol/L, and the etchant together with its waters at 1 mol/L, each in the continuum.", "cluster": {"centre": "Ge2", "centre's_charge": 0.15, "centre's_neighbours": [{"atoms": "Ge2–H7", "group": "H, which leaves", "length_ang": 1.546, "bond_order": 0.97, "charge": -0.08}, {"atoms": "Ge2–Ge1", "group": "GeH₃", "length_ang": 2.437, "bond_order": 0.99, "charge": 0.28, "angle_from_the_leaving_atom": 110}, {"atoms": "Ge2–Ge3", "group": "GeH₃", "length_ang": 2.437, "bond_order": 0.99, "charge": 0.28, "angle_from_the_leaving_atom": 110}, {"atoms": "Ge2–H8", "group": "H", "length_ang": 1.546, "bond_order": 0.97, "charge": -0.08, "angle_from_the_leaving_atom": 107}], "highest_filled_eV": -9.348, "lowest_empty_eV": 1.337}, "etchant_with_its_waters": {"molecules": "HF + 4 H₂O", "highest_filled_eV": -11.544, "imaginary_modes_counted_as_real_per_cm": ["13i"]}}, "mechanism": "direct: no adduct of the new group was found to lie on the path", "lowest_path_found": [{"point": "the reactants' complex", "molecules": "Ge₃H₈ + HF + 4 H₂O", "free_energy_at_25_C_kJ_per_mol": {"ωB97M-V": 25.6, "PBE0-D3(BJ)": 24.0, "r²SCAN-D4": 25.0, "LC-ωPBE-D3(BJ)": 23.7, "ωB97M-V in C-PCM": 46.8}, "energy_without_thermal_terms_by_ωB97M-V_kJ_per_mol": -29.0, "centre": "Ge2", "centre's_charge": 0.14, "centre's_neighbours": [{"atoms": "Ge2–H4", "group": "H, which leaves", "length_ang": 1.546, "bond_order": 0.97, "charge": -0.07}, {"atoms": "Ge2–Ge1", "group": "GeH₃", "length_ang": 2.437, "bond_order": 1.0, "charge": 0.27, "angle_from_the_leaving_atom": 109}, {"atoms": "Ge2–Ge3", "group": "GeH₃", "length_ang": 2.438, "bond_order": 0.99, "charge": 0.27, "angle_from_the_leaving_atom": 109}, {"atoms": "Ge2–H13", "group": "H", "length_ang": 1.542, "bond_order": 0.96, "charge": -0.08, "angle_from_the_leaving_atom": 107}]}, {"point": "saddle 1", "what": "Between the two ends of its descents, Ge2–O5 forms, Ge2–H4 breaks and H19 moves from F6 to H4.", "unstable_mode_per_cm": "392i", "that_mode_mostly_changes": ["F6–H19", "Ge2–H4"], "free_energy_at_25_C_kJ_per_mol": {"ωB97M-V": 152.4, "PBE0-D3(BJ)": 151.9, "r²SCAN-D4": 142.3, "LC-ωPBE-D3(BJ)": 155.6, "ωB97M-V in C-PCM": 166.9}, "energy_without_thermal_terms_by_ωB97M-V_kJ_per_mol": 95.5, "centre": "Ge2", "centre's_charge": 0.39, "centre's_neighbours": [{"atoms": "Ge2–H4", "group": "H₂, which leaves", "length_ang": 1.995, "bond_order": 0.27, "charge": -0.17}, {"atoms": "Ge2–Ge1", "group": "GeH₃", "length_ang": 2.441, "bond_order": 0.97, "charge": 0.31, "angle_from_the_leaving_atom": 91}, {"atoms": "Ge2–Ge3", "group": "GeH₃", "length_ang": 2.442, "bond_order": 0.97, "charge": 0.31, "angle_from_the_leaving_atom": 93}, {"atoms": "Ge2–O5", "group": "OH₂", "length_ang": 2.179, "bond_order": 0.33, "charge": -0.7, "hydrogen_bonds_accepted": 0, "angle_from_the_leaving_atom": 171}, {"atoms": "Ge2–H13", "group": "H", "length_ang": 1.54, "bond_order": 0.95, "charge": -0.06, "angle_from_the_leaving_atom": 82}], "other_changing_bonds": [{"atoms": "H4–H19", "length_ang": 0.918, "bond_order": 0.58}, {"atoms": "F6–H19", "length_ang": 1.343, "bond_order": 0.25}]}, {"point": "the products' complex", "molecules": "Ge₃H₈O + HF + H₂ + 3 H₂O", "free_energy_at_25_C_kJ_per_mol": {"ωB97M-V": 21.4, "PBE0-D3(BJ)": 26.9, "r²SCAN-D4": 17.8, "LC-ωPBE-D3(BJ)": 22.9, "ωB97M-V in C-PCM": 37.9}, "energy_without_thermal_terms_by_ωB97M-V_kJ_per_mol": -8.2, "centre": "Ge2", "centre's_charge": 0.55, "centre's_neighbours": [{"atoms": "Ge2–H4", "group": "H₂, which leaves", "length_ang": 3.359, "bond_order": 0, "charge": -0.01}, {"atoms": "Ge2–Ge1", "group": "GeH₃", "length_ang": 2.438, "bond_order": 0.98, "charge": 0.28}, {"atoms": "Ge2–Ge3", "group": "GeH₃", "length_ang": 2.442, "bond_order": 0.97, "charge": 0.26}, {"atoms": "Ge2–O8", "group": "OH", "length_ang": 1.87, "bond_order": 0.68, "charge": -0.78, "hydrogen_bonds_accepted": 1}, {"atoms": "Ge2–H13", "group": "H", "length_ang": 1.545, "bond_order": 0.94, "charge": -0.08}]}], "barrier": {"at_25_C_kJ_per_mol": {"ωB97M-V": 152.4, "PBE0-D3(BJ)": 151.9, "r²SCAN-D4": 142.3, "LC-ωPBE-D3(BJ)": 155.6, "ωB97M-V in C-PCM": 166.9}, "range_over_the_methods_kJ_per_mol": 24.6, "that_range_as_percent_of_ωB97M-V's_barrier": 16, "by_ωB97M-V_it_runs": "from the separate reactants to saddle 1", "its_parts_by_ωB97M-V_kJ_per_mol": {"energy_in_a_vacuum": 135.0, "the_continuum": -39.5, "zero_point_energy": 2.1, "thermal_enthalpy": 0.9, "minus_T_times_entropy": 53.9}, "the_same_rise_by_the_structures'_B3LYP-D4_kJ_per_mol": 147.7}, "rates": [{"celsius": 25, "barrier_by_ωB97M-V_kJ_per_mol": 152.4, "log10_of_the_rate_per_second_with_1_mol_per_L_of_etchant": {"ωB97M-V": -13.9, "PBE0-D3(BJ)": -13.8, "r²SCAN-D4": -12.1, "LC-ωPBE-D3(BJ)": -14.5, "ωB97M-V in C-PCM": -16.4}, "log10_of_the_dilute_rate_constant_from_the_separate_reactants_by_ωB97M-V_L_per_mol_s": -13.9}, {"celsius": 80, "barrier_by_ωB97M-V_kJ_per_mol": 162.7, "log10_of_the_rate_per_second_with_1_mol_per_L_of_etchant": {"ωB97M-V": -11.2, "PBE0-D3(BJ)": -11.1, "r²SCAN-D4": -9.7, "LC-ωPBE-D3(BJ)": -11.7, "ωB97M-V in C-PCM": -13.3}}], "net_reaction": {"about": "That bond's reaction with the neutral reagent, between separate molecules in the continuum with no explicit water, each at 1 mol/L but for water, which is pure. Against eight measured equilibria, ωB97M-V's net reactions are 28 kJ/mol (109%) too favourable for the four in which HF replaces a borate's OH, and 6 (47%) off on average for the rest.", "smiles": "O + [GeH3][GeH2][GeH3] >> [H][H] + [OH][GeH]([GeH3])[GeH3]", "free_energy_at_25_C_kJ_per_mol": {"ωB97M-V": 6.4, "PBE0-D3(BJ)": 11.6, "r²SCAN-D4": 1.1, "LC-ωPBE-D3(BJ)": 10.6, "CCSD(T)": 9.6, "ωB97M-V in C-PCM": 5.1}, "energy_without_thermal_terms_by_ωB97M-V_kJ_per_mol": 19.8}, "starts_in_the_search": 11804, "series": ["Ge–H, with H or GeH₃ on the centre, in which what changes is the number of GeH₃ groups on the centre", "MH–H with two M′H₃ groups, in which what changes is the elements M and M′", "GeH(GeH₃)₂–H with each etchant"], "structures_ang": {"the separate cluster": ["Ge 0.078 -1.775 1.013", "Ge -0.942 0.286 0.205", "Ge 0.616 1.564 -1.163", "H 1.325 -1.458 1.865", "H -0.905 -2.591 1.881", "H 0.518 -2.656 -0.175", "H -2.202 -0.053 -0.624", "H -1.400 1.145 1.406", "H -0.028 2.865 -1.689", "H 1.074 0.728 -2.376", "H 1.867 1.945 -0.344"], "the reactants' complex": ["Ge 0.564 2.537 0.213", "Ge 1.622 0.485 0.993", "Ge 0.569 -0.332 3.034", "H 3.120 0.758 1.262", "O -0.721 -2.698 0.211", "F 0.506 -2.530 -2.246", "O -1.765 0.779 -2.181", "O 0.605 -0.201 -2.834", "O -2.188 -0.376 0.239", "H 1.089 3.743 1.022", "H 0.856 2.799 -1.280", "H -0.965 2.472 0.403", "H 1.551 -0.601 -0.099", "H 1.209 0.321 4.278", "H 0.717 -1.864 3.163", "H -0.937 0.004 3.044", "H -1.792 0.198 0.913", "H -0.036 -2.654 0.896", "H -0.231 -2.673 -0.638", "H -1.706 1.735 -2.028", "H -0.281 0.210 -2.596", "H 0.556 -1.528 -2.497", "H 1.250 0.232 -2.251", "H -1.648 -1.205 0.265", "H -1.942 0.387 -1.285"], "saddle 1": ["Ge 1.842 1.464 -0.144", "Ge 0.937 -0.257 1.330", "Ge -0.916 -1.800 0.940", "H 2.306 -1.556 0.685", "O -0.361 1.189 2.317", "F 2.049 -2.094 -1.494", "O -2.112 1.992 0.549", "O -1.280 1.175 -1.895", "O -0.177 -1.240 -2.509", "H 0.993 2.741 -0.021", "H 3.283 1.759 0.318", "H 1.863 0.982 -1.601", "H 1.683 -0.448 2.663", "H -1.494 -2.157 2.325", "H -0.435 -3.079 0.238", "H -2.007 -1.112 0.107", "H -0.823 0.818 3.087", "H -1.080 1.507 1.678", "H 2.171 -1.751 -0.201", "H -1.805 1.649 -0.332", "H -2.984 1.592 0.688", "H -0.844 0.299 -2.060", "H -0.658 1.832 -2.242", "H 0.675 -1.566 -2.101", "H -0.825 -1.937 -2.326"], "the products' complex": ["Ge 2.067 2.008 1.522", "Ge 1.048 -0.191 1.252", "Ge -1.366 -0.244 1.616", "H 0.015 -3.382 1.087", "O -0.541 -2.083 -1.639", "F 1.818 1.099 -2.054", "O -0.635 2.165 -1.503", "O 1.408 -0.659 -0.522", "O -2.229 0.004 -2.090", "H 3.489 2.024 0.929", "H 1.208 3.072 0.814", "H 2.139 2.340 3.025", "H 1.780 -1.287 2.057", "H -2.003 -1.522 1.042", "H -2.027 0.989 0.973", "H -1.616 -0.200 3.138", "H -0.934 -2.642 -0.950", "H -1.208 -1.365 -1.801", "H 1.649 0.299 -1.362", "H -0.614 2.256 -0.537", "H 0.272 1.870 -1.738", "H 0.207 -4.108 0.957", "H 0.692 -1.236 -0.922", "H -1.681 0.798 -1.864", "H -2.938 -0.003 -1.429"]}, "run_times": ["search by a learned potential (OrbMol-v2) plus a model of solvation (25 atoms): 801 s on 32 vCPUs (AMD EPYC).", "convergence of saddles, with the descents to their ends, by B3LYP-D4 in C-PCM water, in PySCF (25 atoms): 761 s on 8 vCPUs (Intel Xeon).", "relaxation of the lowest candidates by B3LYP-D4 in C-PCM water, in PySCF, 2 runs (25 atoms): 422 to 668 s each on 8 vCPUs (AMD EPYC, Intel Xeon).", "vibrations by B3LYP-D4 in C-PCM water, in PySCF, 4 runs (12 to 25 atoms): 214 to 1,556 s each on 16 vCPUs (AMD EPYC, Intel Xeon).", "search by a learned potential (OrbMol-v2) plus a model of solvation, 3 runs (11 to 14 atoms): 18 to 386 s each on 16 vCPUs (AMD EPYC).", "relaxation of the lowest candidates by B3LYP-D4 in C-PCM water, in PySCF, 5 runs (2 to 14 atoms): 12 to 144 s each on 4 vCPUs (AMD EPYC).", "vibrations by B3LYP-D4 in C-PCM water, in PySCF, 4 runs (2 to 14 atoms): 4 to 233 s each on 4 vCPUs (AMD EPYC).", "search by a learned potential (OrbMol-v2) plus a model of solvation, 2 runs (2 to 3 atoms): 10 to 13 s each on 4 vCPUs (AMD EPYC).", "def2-TZVPD single points in PySCF, in four functionals in SMD water, and in ωB97M-V also in C-PCM and a vacuum, 8 runs (2 to 25 atoms): 5 to 1,068 s each on 4 vCPUs (AMD EPYC)."]}